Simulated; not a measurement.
{"formula": "Y3InO6", "space_group": "R-3", "property": "point defect", "of": {"defect": "Mg on In's site", "site": ["In", "3a", 0, 0, 0]}, "method": {"name": "r²SCAN supercell at one k-point, searched from several starting structures in PBEsol, relaxed in VASP, given its energies by single points in our DFT code, corrected for its size, and set against HSE06's band edges", "program": "VASP 6.6.1 for the supercells' structures, with our DFT code for their energies, our DFT code for the band edges and the permittivity, and pydefect 0.10.1 for the correction", "known_error": "Twenty-four acceptors' levels were 0.26 eV from measured ones on average, and mostly too deep, and localised holes were up to 0.8 eV too deep; formation energies were 0.5 eV off for Schottky and Frenkel pairs, nearly all in halides, and a like calculation of neutral oxygen vacancies was 0.8 eV off. All those tests but the oxygen vacancies' had VASP's energies for the supercells, and not our DFT code's. The cells weren't relaxed again in our DFT code, which would usually change the energies only slightly. A capture's relaxation and emission peak are more sensitive to that."}, "notes": ["This Mg has no valence electron left to give once the defect's charge is −1, so at +1 the further holes are on the host's atoms. Only the nearest neighbours are listed, so longer bonds may be left out. HSE06 often makes so wide a gap too narrow, by a few tenths of an eV or, in the widest, by over 2 eV, so levels may lie further from one edge or both than is given, and one just inside the true gap may be missed. The edges' error also passes into the formation energies of charged states, and of those with a shallow or localised carrier.", "The remaining notes are on the crystal's structure and ground state.", "The gap in r²SCAN is typically 20 to 30% too narrow, by our tests."], "caution": "The crystal's structure or ground state is in some doubt; see the notes after the results.", "structure": {"cell": {"a": 9.52, "c": 11.063}, "sites": [["Y", "18f", 0.0407, 0.2665, 0.2065], ["In", "3a", 0, 0, 0], ["In", "3b", 0, 0, 0.5], ["O", "18f", 0.0267, 0.2136, 0.4028], ["O", "18f", 0.028, 0.1872, 0.8752]], "relaxed_in": "r²SCAN", "starting_structure": "a calculated one from the Alexandria database"}, "values": {"host_band_gap_eV": 5.2, "stable_charges": [1, 0, -1], "transition_levels": [{"charges": "+1/0", "above_valence_band_eV": null, "below_conduction_band_eV": null}, {"charges": "0/-1", "above_valence_band_eV": 1.07, "below_conduction_band_eV": 4.13, "kind": "hole localised at the defect"}], "formation_energy_with_fermi_level_at_valence_band_top_eV": {"+1": null, "0": 1.73, "-1": 2.8}, "formation_energy_with_fermi_level_in_mid_gap_eV": 0.2, "growth_for_these_energies": {"favours_the_defect": "most", "chemical_potentials_from_elements_at_0_K_eV": {"Mg": -4.85, "In": -2.98}, "in_equilibrium_with": ["the phases into which the crystal would decompose, in its place", "O₂ gas at 1000 K and 1 bar", "solid In₂O₃ from the Materials Project", "solid MgO from the Materials Project"]}, "unpaired_electrons": {"+1": null, "0": 1, "-1": 0}, "capture_of_a_carrier": {"charge_before": 0, "captures": "electron", "zero_phonon_line_eV": 4.13, "relaxation_energy_eV": 1.11, "mean_phonon_energy_meV": 54, "huang_rhys_factor": 20.6, "classical_barrier_to_nonradiative_capture_eV": 2.07, "emission_peak_if_radiative_eV": 3.03, "emission_width_at_300_K_eV": 0.65}}, "ground_state": {"method": "r²SCAN", "program": "our DFT code", "energy_above_hull_meV_per_atom": 9, "magnetic_order": "none"}, "notes_on_the_results": {"notes": ["Charges from +3 to −1 were calculated, in a supercell of 60 atoms whose images lie 9.5 Å apart. There, at one mean-value k-point, away from Γ, VASP relaxed 15 defect structures with PBEsol, and then, with r²SCAN, the best at each charge that the defect held. A relaxation stops, often at its first step in the second functional, once it is predicted to gain under 4 meV more in the first or 8 meV in the second, and that gain is counted. One that runs out of steps may have up to 50 meV left. The size correction (after Kumagai and Oba) uses a static permittivity of 10.5 to 12.1 by axis. Of two sites it is on the one that is lowest at a charge of −1, by 0.31 eV in PBEsol. Its other charges were started only there, and on another site its levels may differ.", "Aligned by the mean electrostatic potential, HSE06's valence-band top lies 0.73 eV below r²SCAN's, and its conduction-band bottom 0.24 eV above r²SCAN's, whose gap is 4.23 eV with the supercell's settings. Unless it is said below, a deep level stays put while those edges move, so its depth changes by that edge's shift.", "The formation energies and levels are from single points in our DFT code with r²SCAN, at the same k-point, on the structures that VASP relaxed: the perfect cell's and the defect's at charges of +1, 0 and −1, and also as the trapped hole distorts it. The elements' energies are our DFT code's too, as the chemical potentials are. The structures, the spins, the orbitals that decide which states count and the relaxation that follows a capture are VASP's. So are r²SCAN's own gap and band edges above, and the energy by which the perfect crystal traps a carrier, which therefore compares only roughly with the energies here.", "The level (+1/0) isn't settled, since if the localised hole comes out too deep, it comes out too near the valence band. At the level (0/−1) the hole is localised on a pair of O that were 2.86 Å apart. Its energy is taken from the orbital that it empties, in the distorted cell with that orbital filled, since r²SCAN would spread it out, and moves with the valence-band top from r²SCAN to HSE06.", "At a charge of −1, it has 6 O at 2.11 Å, where In had 6 O at 2.16 Å. At a charge of +1, it has 6 O at 1.97 to 2.17 Å, where In had 6 O at 2.16 Å, and 2 O atoms have moved 0.6 to 0.8 Å off their sites, and two O have formed a bond of 1.53 Å. At a charge of 0 the defect has the localised hole. It is shared by two O, which close from 2.86 to 2.56 Å and hold 38% and 34% of its orbital.", "These energies put the crystal 9 meV per atom above its competing phases of other formulas, which is within the functional's error, so it is taken as level with them, which narrows the chemical potentials' range or fixes them.", "At a charge of 0 the defect can capture an electron from the conduction-band bottom, which frees 4.13 eV. The atoms then move, by 2.3 amu^½ Å in mass-weighted distance, and give 1.11 eV to phonons, so the emission peaks at 3.03 eV. Of that relaxation, 0.34 eV is the correction for the cell's size, mostly for the ions' polarisation beyond it. The motion and its forces are only those within the cell. By the forces that set off that motion, the phonons' mean energy is 54 meV, and so the Huang–Rhys factor is 21. That makes the band 0.57 eV wide at half its height in the cold, and 0.65 eV at 300 K. The two states' parabolas cross 2.1 eV up, which is the classical barrier to capture without light. Any error in HSE06's gap passes into these energies. Stiff modes rule the phonons' mean energy, so the Huang–Rhys factor is a lower bound. The electron is taken from its band's edge, though by this method it first traps itself in this crystal, by perhaps 0.18 eV, which would lower the zero-phonon line by as much. In our tests in GaN, this method's emission peaks were 0.15 to 0.9 eV too low.", "By this method a hole also traps itself in the perfect crystal, by 0.44 eV, so no more than the rest of its depth binds it to the defect.", "O₂ is taken as no richer than at 1000 K and 1 bar, and all else is at 0 K. With the Fermi level less than 2.40 eV below the conduction-band bottom its energy is below zero, so it would form until it had pushed the Fermi level back.", "With two or more holes, this defect may have a lower structure than the search found, since two O atoms can then bond, and not every pair was tried. So the values that this is likeliest to change aren't given, and the others are for the structures that were found.", "The remaining notes are on the crystal's structure and ground state.", "Learned potentials relaxed some other structures of this formula and put them higher, and DFT didn't calculate them, so one may still be lower."]}, "run_times": {"this_property": ["Our DFT code, r²SCAN single point, 6 runs: from 5 s (20 atoms, 32 k-points) to 62 s (60 atoms, 1 k-point, spin-polarised) on 4 vCPUs, summing to 2.9 min.", "Our DFT code, HSE06 single point with band energies (20 atoms, 3×3×3 k-mesh, bands at 2 k-points): 82 s on 16 vCPUs (AMD EPYC).", "Our DFT code, r²SCAN single point with band energies, 2 runs (20 atoms, 81 k-points): 15 s (bands at 4 k-points) and 71 s (bands at 13 k-points) on 4 vCPUs (Intel Xeon).", "Our DFT code, r²SCAN DFPT Γ-point phonons, permittivity and Born charges with their ground state (20 atoms, 32 k-points, further k-points of its own for the field's response): 24 s on 16 vCPUs (AMD EPYC).", "pydefect, finite-size charge corrections, 19 runs: 2 to 3 s each on 4 vCPUs (AMD EPYC), summing to 42 s.", "Its runs, timed or not, include those on the perfect crystal, and any on an element, but not those behind its hull of competing phases."]}}